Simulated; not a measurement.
{"property": "adsorption energy", "adsorbate": "Hacac", "adsorbate_name": "acetylacetone (enol)", "adsorbate_formula": "C5H8O2", "surface": "Pt(111), with a quarter layer of O in fcc hollows (2×2)", "series": ["Adsorption of Hacac on metals with adsorbed O, changing the metal, with its usual cover of O"], "definition": "The energy of the slab with one adsorbate, less those of the relaxed clean slab and the free adsorbate, so that a negative one means binding. It has no zero-point, thermal or spin–orbit term.", "method": "Plane-wave PAW DFT, with a dipole correction and Gaussian smearing of 0.2 eV, extrapolated to none. r²SCAN+rVV10 relaxed the slabs at a cutoff of 570 eV with a shifted 2×2 mesh, and their energies are single points with a Γ-centred 3×3 mesh. rev-vdW-DF2 and vdW-DF2 each relaxed the lowest structure and its references again, with no search of its own (so a looser form may be lower in it) and with the slab scaled to its own lattice, at 510 eV (570 for vdW-DF2). The free adsorbate is in a box, at Γ with 0.01 eV of smearing, relaxed from a conformer that the learned potential OrbMol chose. The DFT code's cutoffs are the middle of a smooth edge, and its single points have its search for lower electronic states. The slab's runs have no spin.", "slab": "The slab was cut from the bulk crystal, with 4 atomic layers. The lowest 2 are held at the bulk's places. Its cell has 64 Pt and 4 O, and one adsorbate on one side, which is 0.94 per nm².", "search": "The learned potential PET-MAD with D3 and another learned potential proposed poses from 240 starts and 48 further moves. DFT took a few steps in 10 trials, and went on to relax 3. The search was for the whole molecule, and didn't look for its reactions, whose products may lie much lower. Starts were put in contact, so a barrier may lie between the gas and a structure here.", "known_errors": "This sort of face wasn't checked against measurements. On others r²SCAN+rVV10 mostly bound small adsorbates too strongly, with mean errors of 23% for atoms, radicals and CO on bare metals, 31% for other molecules there and 41% on bare conducting compounds. Against the RPA on its own structures, on Cu, Ru, Mo and TiN, r²SCAN+rVV10 bound molecules more strongly by 0.42 eV on average (44%, in 38 cases), and atoms and radicals by 0.45 eV (12%, in 17). rev-vdW-DF2 did so by 21% and 13%. In 70 random cases, two searches that were at least as thorough as this one differed by over 0.05 eV in five (by up to 1.2 eV, or about 50%), and in a sixth only one of them found a minimum with the molecule whole. So a lower structure is missed in a few per cent or more. In 25 cases, 1.3 to 2 times the area moved the energy by 0.02 eV on average (1%), and 0.19 at most. On ten metallic faces two more held layers moved CO's and O's energies by 0.06 eV on average (2%), and by 0.13 at most.", "adsorption_energy_eV": {"r²SCAN+rVV10": -1.57, "rev-vdW-DF2": -1.22, "vdW-DF2": -0.41}, "agreement": "The 3 functionals agree on the sign. They span 1.16 eV, or 74% of r²SCAN+rVV10's value.", "in_r²SCAN+rVV10": {"geometry": {"about": "A bond here is a distance within 0.4 Å of the sum of two covalent radii, or 0.3 Å with H.", "binding": "1 of its C is bonded to 1 O of the surface; 1 of its C is bonded to 1 Pt of the surface; 1 of its O is bonded to 1 Pt of the surface. Within the adsorbate 1 O–H bond opened and 1 O–H bond formed. Within the slab 2 Pt–O bonds opened.", "bonds_to_the_surface": {"adsorbate C (which had bonds to 2 C and 1 O) to surface O (which had bonds to 3 Pt)": {"ang": [1.35], "bond_index_ICOBI": [1.09]}, "adsorbate C (which had bonds to 2 C and 1 H) to surface Pt (which had 1 O among its neighbours)": {"ang": [2.09], "bond_index_ICOBI": [0.59]}, "adsorbate O (which had bonds to 1 C) to surface Pt": {"ang": [2.16], "bond_index_ICOBI": [0.27]}}, "height_of_its_lowest_O_over_the_outermost_O_ang": 0.76, "largest_move_in_the_slab_but_for_H_ang": {"O": 1.93}, "shortest_distance_to_its_periodic_images_ang": 5.69}, "parts_of_the_energy_eV": {"straining_the_slab": 2.29, "straining_the_adsorbate": 4.03, "between_its_periodic_images_without_the_slab": -0.01, "joining_the_two_in_those_shapes": -7.88}, "rVV10's_term_within_the_whole_eV": -0.68, "bader_charges_e": {"net_on_the_adsorbate's_atoms": 0.58, "at_its_closest_bonds_before_and_after": {"adsorbate C (which had bonds to 2 C and 1 O)": [0.91, 1.02], "surface O (which had bonds to 3 Pt)": [-0.74, -1.02], "adsorbate C (which had bonds to 2 C and 1 H)": [-0.05, -0.09], "surface Pt (which had 1 O among its neighbours)": [0.25, 0.1]}}, "dipole_of_the_free_adsorbate_debye": 3.12, "work_function_clean_and_covered_eV": [5.89, 5.11], "d_band_centre_of_the_clean_site_from_the_fermi_level_eV": {"Pt": -2.83}, "other_relaxed_structures": [{"binding": "1 of its C is bonded to 1 O of the surface; 1 of its C is bonded to 1 Pt of the surface; 1 of its O is bonded to 1 Pt of the surface. Within the adsorbate 1 O–H bond opened and 1 O–H bond formed. Within the slab 2 Pt–O bonds opened.", "closest_bonds": ["adsorbate C (which had bonds to 2 C and 1 O) to surface O (which had bonds to 3 Pt), 1.35 Å", "adsorbate C (which had bonds to 2 C and 1 H) to surface Pt, 2.11 Å"], "energy_from_the_same_zero_eV": -1.44}, {"binding": "Its O is near enough to the surface's Pt for a long or partial bond.", "closest_bonds": ["adsorbate O (which had bonds to 1 C and 1 H) to surface Pt, 2.71 Å"], "energy_from_the_same_zero_eV": -0.88}], "structure": {"about": "In Å, from the slab's nearest atom, with z along the outward normal.", "cell_ang": [[11.102, 0.0, 0.0], [-5.551, 9.615, 0.0], [0.0, 0.0, 29.0]], "adsorbate": ["C 0.92 0.49 2.07", "C 0.97 0.74 0.56", "O 2.33 0.24 0.11", "C 0.90 2.23 0.21", "C 1.98 3.05 0.85", "C 1.64 4.42 1.33", "O 3.10 2.56 1.05", "H 1.77 0.96 2.57", "H 0.95 -0.58 2.23", "H -0.01 0.89 2.46", "H -0.09 2.61 0.47", "H 1.23 4.32 2.34", "H 2.52 5.05 1.38", "H 0.87 4.89 0.71", "H 2.94 0.96 0.43"], "nearest_atoms_of_the_slab": ["O 0.00 0.00 0.00", "Pt 1.10 2.53 -1.86", "Pt 2.53 0.12 -2.03", "O 2.56 6.52 -0.85", "O 5.33 1.71 -0.86", "Pt -0.27 0.16 -1.98", "Pt -1.61 2.52 -2.05", "Pt -0.24 4.90 -2.08", "Pt 3.89 2.56 -2.05", "Pt 2.54 4.86 -2.01", "O 2.54 -3.10 -0.86", "Pt 5.33 0.05 -1.99", "Pt 1.10 -2.29 -2.06", "Pt 1.11 7.35 -1.99", "Pt 3.98 -2.27 -1.98"]}}, "as_the_other_functionals_relaxed_it": {"rev-vdW-DF2": {"lattice_longer_by_percent": 0.7, "bond_from_its_C_to_O_ang": 1.36}, "vdW-DF2": {"lattice_longer_by_percent": 4.9, "bond_from_its_C_to_O_ang": 1.36}}, "orbital_levels_from_the_vacuum_eV": {"about": "An empty level within 1.2 eV of the vacuum is left out.", "r²SCAN+rVV10": {"free_adsorbate": {"highest_filled": -6.14, "lowest_empty": -2.11}}}, "runs_below": "They are those on the slab with its adsorbate, and any that ran out of memory. The references' had like inputs, and are left out with their warnings. The first steps were stopped after six on purpose, which the DFT code can call a failure.", "run_times": ["relaxations with a learned potential, and not DFT (83 atoms): 22 s on one shared H100.", "search for poses with the learned potential PET-MAD-S 1.6.0 and D3 (83 atoms): 847 s on 16 vCPUs (Intel Xeon).", "r²SCAN+rVV10 first steps from several poses in the DFT code, 3 runs (83 atoms): 455 to 2,455 s each on 8 vCPUs (AMD EPYC, Intel Xeon).", "r²SCAN+rVV10 relaxation, 3 runs (83 atoms): 227 to 614 s each on 8 vCPUs (Intel Xeon).", "r²SCAN+rVV10 single point, 3 runs (83 atoms): 398 to 1,313 s each on 8 vCPUs (AMD EPYC, Intel Xeon).", "rev-vdW-DF2 relaxation (83 atoms): 435 s on 8 vCPUs (Intel Xeon).", "rev-vdW-DF2 single point (83 atoms): 177 s on 8 vCPUs (Intel Xeon).", "vdW-DF2 relaxation (83 atoms): 648 s on 8 vCPUs (Intel Xeon).", "vdW-DF2 single point (83 atoms): 81 s on 16 vCPUs (AMD EPYC)."]}